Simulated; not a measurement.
{"series": "Selective deposition: a molecule's loss from a layer of MeSH [methanethiol] on each surface, by heat", "what_changes": "the surface", "about": "These values are gathered from the members' own records, and the series may have further members that aren't given here. A pair of members is compared in the methods that have both. The methods disagree on it if two put it in opposite orders, each by more than any stated margin, and it's otherwise too close to tell if one is within that margin. Signs are counted likewise. A percentage is null where the mean size is within the margin. Agreement between methods doesn't show that they're right.", "quantities": [{"quantity": "the energy of the fastest reaction's top, from the reactants, in eV", "methods_and_checks": ["Each member is the first loss from one small, full layer, of a molecule from its better-held half (or of the nearest pairs, for a disulfide). A molecule's going back as it came is left out of the losses by heat. Which sorts were searched depends on what lies near those molecules, such as a proton of the face's, so a difference between members may be their packings' doing. A lower path, or another reaction altogether, may exist. Plane-wave PAW DFT on slabs in the DFT code. Learned potentials proposed the structures, r²SCAN+rVV10 converged them, and any other method is a single point on those. Energies have no zero-point terms. The fastest of the searched reactions is taken for each member, by transition-state theory at 250 °C and 10 Pa, so its sort can change along the series. No rate can exceed the gas's collisions with a site. A star marks what is bound to the surface, and an amorphous face is one small patch, whose sites may not be typical. A product can fall back until its by-product leaves, or until a further step uses it up, which is assumed to take a second. An H atom that splits off an arriving molecule on a metal is assumed not to return. This method's transition states missed our check against measurements: r²SCAN+rVV10 put 18 of 19, mostly of small molecules on silicon and metals, lower against the gas than experiments do, and was off by 0.38 eV on average (76% of their mean size, or 3.7 decades in a rate at 250 °C), and rev-vdW-DF2 by 0.30 eV (59%). A second check judged r²SCAN+rVV10's mean errors by pass marks that we fixed beforehand. Its measurements are mostly of small molecules, and its desorptions mostly of weakly bound ones, near 200 K. The 55 free-energy barriers to desorption from metals were 22% off, mostly too high, which passes, but is no better than guessing one value for all (rev-vdW-DF2 was 30% off, mostly too low, and misses). Without Au and Ag r²SCAN+rVV10's error is 32%, which would miss. The 31 on bare oxides and graphite were 18% off, which passes (rev-vdW-DF2 was 29% off, and misses). The 20 prefactors of desorption were 1.5 decades off, mostly too high, which only just passes, but is no better than guessing one value for all. The 16 free-energy barriers to a first reaction on metals were 26% off, mostly too low, which misses (rev-vdW-DF2 was 26% off, mostly too low, and misses). The 14 free-energy barriers to a layer's decomposition on metals were 51% off, mostly too high, which misses, and is no better than guessing one value for all (rev-vdW-DF2 was 50% off, and misses). The worst was four times too high, in a perfect layer that left its fragments no free site, and 3 more layers gave no value. The 10 chances that a precursor reacts at a collision were 4.2 decades off, too high in 8, which misses, and is no better than guessing one value for all (rev-vdW-DF2 was 4.0 decades off, too high in 8, and misses). About half of those references are our estimates from the dose that saturates a face, whereas the calculation is for its best site. The 12 chances that H₂ or CH₄ reacts at a collision with a metal were 1.6 decades off, too high in 12, which passes (rev-vdW-DF2 was 1.0 decades off, too high in 10, and passes). The 43 full layers' densities were 27% off, which misses. On metals the outcome was right for 42 of 43 molecules that react on heating, and 18 of 27 that leave whole, which misses. Another 5 of its slowest cases hadn't ended. No rate was checked for a precursor of Mo, Ru or Hf, on a native oxide, or for any precursor on a layer. These are calculated steps on ideal slabs, and no forecast of whether or where a film grows, even where the methods agree. A rule that we built on such steps called 22 of 50 published cases of selective deposition rightly (44%), where always saying “no selectivity” gets 25."], "members": [{"member": "amorphous Al₂O₃ with 7.2 OH per nm²", "note": "CH₃S* + H* → MeSH. Its top has no imaginary vibration among the atoms that were moved, so it's very flat, or needs more of the face to move. In r²SCAN+rVV10 its products lie 0.90 eV above that top, which can matter more to its rate.", "r²SCAN+rVV10": 0.96, "rev-vdW-DF2": 0.9, "optB88-vdW": 0.91, "HSE06-D3(BJ)": 0.97, "ωB97M-V": 1.07}, {"member": "bare Cu(111)", "note": "CH₃S* → CH₃* + S*. Its cell is the wider one. In CH₃S* → CH₃* + S* nothing was followed to the gas. Its products lie where the path ended, which may be far above their lowest places. So the molecule may decompose nearly as fast as it crosses that top.", "r²SCAN+rVV10": 1.35, "rev-vdW-DF2": 1.27, "optB88-vdW": 1.28}, {"member": "bare Mo(110)", "note": "CH₃S* → CH₃* + S*. Its cell is the wider one. In CH₃S* → CH₃* + S* nothing was followed to the gas. Its products lie where the path ended, which may be far above their lowest places. So the molecule may decompose nearly as fast as it crosses that top.", "r²SCAN+rVV10": 0.72, "rev-vdW-DF2": 0.63, "optB88-vdW": 0.67}, {"member": "bare Ru(0001)", "note": "CH₃S* → CH₃* + S*. Its cell is the wider one. In CH₃S* → CH₃* + S* nothing was followed to the gas. Its products lie where the path ended, which may be far above their lowest places. So the molecule may decompose nearly as fast as it crosses that top.", "r²SCAN+rVV10": 0.57, "rev-vdW-DF2": 0.61, "optB88-vdW": 0.73}, {"member": "bare TiN(100)", "note": "CH₃S* → CH₃* + S*. Its cell is the wider one. In CH₃S* → CH₃* + S* nothing was followed to the gas. Its products lie where the path ended, which may be far above their lowest places. So the molecule may decompose nearly as fast as it crosses that top.", "r²SCAN+rVV10": 1.83, "rev-vdW-DF2": 1.8, "optB88-vdW": 1.75}, {"member": "bare W(110)", "note": "CH₃S* → CH₃* + S*. A stretch of its way has no located saddle, and a higher one may lie there. Its cell is the wider one. In CH₃S* → CH₃* + S* nothing was followed to the gas. Its products lie where the path ended, which may be far above their lowest places. So the molecule may decompose nearly as fast as it crosses that top.", "r²SCAN+rVV10": 0.82, "rev-vdW-DF2": 0.83, "optB88-vdW": 0.92}]}, {"quantity": "the fastest reaction's effective free-energy barrier G at 250 °C, in eV, such that its rate for a site is (kT/h) exp(−G/kT)", "methods_and_checks": ["Each member is the first loss from one small, full layer, of a molecule from its better-held half (or of the nearest pairs, for a disulfide). A molecule's going back as it came is left out of the losses by heat. Which sorts were searched depends on what lies near those molecules, such as a proton of the face's, so a difference between members may be their packings' doing. A lower path, or another reaction altogether, may exist. Plane-wave PAW DFT on slabs in the DFT code. Learned potentials proposed the structures, r²SCAN+rVV10 converged them, and any other method is a single point on those. Energies have no zero-point terms. The fastest of the searched reactions is taken for each member, by transition-state theory at 250 °C and 10 Pa, so its sort can change along the series. No rate can exceed the gas's collisions with a site. A star marks what is bound to the surface, and an amorphous face is one small patch, whose sites may not be typical. A product can fall back until its by-product leaves, or until a further step uses it up, which is assumed to take a second. An H atom that splits off an arriving molecule on a metal is assumed not to return. This method's transition states missed our check against measurements: r²SCAN+rVV10 put 18 of 19, mostly of small molecules on silicon and metals, lower against the gas than experiments do, and was off by 0.38 eV on average (76% of their mean size, or 3.7 decades in a rate at 250 °C), and rev-vdW-DF2 by 0.30 eV (59%). A second check judged r²SCAN+rVV10's mean errors by pass marks that we fixed beforehand. Its measurements are mostly of small molecules, and its desorptions mostly of weakly bound ones, near 200 K. The 55 free-energy barriers to desorption from metals were 22% off, mostly too high, which passes, but is no better than guessing one value for all (rev-vdW-DF2 was 30% off, mostly too low, and misses). Without Au and Ag r²SCAN+rVV10's error is 32%, which would miss. The 31 on bare oxides and graphite were 18% off, which passes (rev-vdW-DF2 was 29% off, and misses). The 20 prefactors of desorption were 1.5 decades off, mostly too high, which only just passes, but is no better than guessing one value for all. The 16 free-energy barriers to a first reaction on metals were 26% off, mostly too low, which misses (rev-vdW-DF2 was 26% off, mostly too low, and misses). The 14 free-energy barriers to a layer's decomposition on metals were 51% off, mostly too high, which misses, and is no better than guessing one value for all (rev-vdW-DF2 was 50% off, and misses). The worst was four times too high, in a perfect layer that left its fragments no free site, and 3 more layers gave no value. The 10 chances that a precursor reacts at a collision were 4.2 decades off, too high in 8, which misses, and is no better than guessing one value for all (rev-vdW-DF2 was 4.0 decades off, too high in 8, and misses). About half of those references are our estimates from the dose that saturates a face, whereas the calculation is for its best site. The 12 chances that H₂ or CH₄ reacts at a collision with a metal were 1.6 decades off, too high in 12, which passes (rev-vdW-DF2 was 1.0 decades off, too high in 10, and passes). The 43 full layers' densities were 27% off, which misses. On metals the outcome was right for 42 of 43 molecules that react on heating, and 18 of 27 that leave whole, which misses. Another 5 of its slowest cases hadn't ended. No rate was checked for a precursor of Mo, Ru or Hf, on a native oxide, or for any precursor on a layer. These are calculated steps on ideal slabs, and no forecast of whether or where a film grows, even where the methods agree. A rule that we built on such steps called 22 of 50 published cases of selective deposition rightly (44%), where always saying “no selectivity” gets 25."], "members": [{"member": "amorphous Al₂O₃ with 7.2 OH per nm²", "note": "CH₃S* + H* → MeSH. Its top has no imaginary vibration among the atoms that were moved, so it's very flat, or needs more of the face to move. In r²SCAN+rVV10 its products lie 0.90 eV above that top, which can matter more to its rate. In r²SCAN+rVV10 that rate is 10^0.5 s⁻¹.", "r²SCAN+rVV10": 1.3, "rev-vdW-DF2": 1.28, "optB88-vdW": 1.39, "HSE06-D3(BJ)": 1.33, "ωB97M-V": 1.32}, {"member": "bare Cu(111)", "note": "CH₃S* → CH₃* + S*. No value is given, since a reaction is crossed far faster than any lasts, so that the rate would rest on what happens next. Its cell is the wider one. In CH₃S* → CH₃* + S* nothing was followed to the gas. Its products lie where the path ended, which may be far above their lowest places. So the molecule may decompose nearly as fast as it crosses that top."}, {"member": "bare Mo(110)", "note": "CH₃S* → CH₃* + S*. No value is given, since a reaction is crossed far faster than any lasts, so that the rate would rest on what happens next. Its cell is the wider one. In CH₃S* → CH₃* + S* nothing was followed to the gas. Its products lie where the path ended, which may be far above their lowest places. So the molecule may decompose nearly as fast as it crosses that top."}, {"member": "bare Ru(0001)", "note": "CH₃S* → CH₃* + S*. No value is given, since a reaction is crossed far faster than any lasts, so that the rate would rest on what happens next. Its cell is the wider one. In CH₃S* → CH₃* + S* nothing was followed to the gas. Its products lie where the path ended, which may be far above their lowest places. So the molecule may decompose nearly as fast as it crosses that top."}, {"member": "bare TiN(100)", "note": "CH₃S* → CH₃* + S*. No value is given, since a reaction is crossed far faster than any lasts, so that the rate would rest on what happens next. Its cell is the wider one. In CH₃S* → CH₃* + S* nothing was followed to the gas. Its products lie where the path ended, which may be far above their lowest places. So the molecule may decompose nearly as fast as it crosses that top."}, {"member": "bare W(110)", "note": "CH₃S* → CH₃* + S*. A stretch of its way has no located saddle, and a higher one may lie there. No value is given, since a reaction is crossed far faster than any lasts, so that the rate would rest on what happens next. Its cell is the wider one. In CH₃S* → CH₃* + S* nothing was followed to the gas. Its products lie where the path ended, which may be far above their lowest places. So the molecule may decompose nearly as fast as it crosses that top."}]}]}